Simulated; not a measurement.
{"formula": "Ti2Rh5ZnB2", "space_group": "P4/mbm", "property": "electric field gradients and quadrupole couplings", "method": {"name": "r²SCAN", "program": "dft", "known_error": "In our tests on 74 crystals, none a known magnet or with a U, 83 quadrupole couplings lay typically 10% from the measured ones, but small ones can be far off, and in four salts with nearly degenerate d orbitals Fe's Mössbauer splittings were mostly 1.6 to 3 times too large."}, "notes": ["The gradients are for atoms at rest. Vzz is the tensor's principal value of largest size. A coupling is the size of eQVzz/h, for the isotope's tabulated quadrupole moment Q (Stone, IAEA, INDC(NDS)-0833, 2021). A site's number counts its element's sites in the structure's order."], "caution": "Some of these results are doubtful; see the notes after them.", "structure": {"cell": {"a": 9.127, "c": 2.997}, "sites": [["Ti", "4g", 0.1753, 0.6753, 0], ["Rh", "2c", 0, 0.5, 0.5], ["Rh", "8j", 0.0718, 0.2154, 0.5], ["Zn", "2a", 0, 0, 0], ["B", "4g", 0.3734, 0.8734, 0]], "relaxed_in": "r²SCAN", "starting_structure": "a calculated one from the Alexandria database"}, "values": {"sites": {"Ti": {"Vzz_1e21_V_per_m2": 2.87, "asymmetry": 0.47, "isotope": "49Ti", "quadrupole_coupling_size_MHz": 17.1, "highest_NQR_line_MHz": 3.59}, "Rh1": {"Vzz_1e21_V_per_m2": -5.87, "asymmetry": 0.45}, "Rh2": {"Vzz_1e21_V_per_m2": -2.79, "asymmetry": 0.34}, "Zn": {"Vzz_1e21_V_per_m2": 1.51, "asymmetry": 0.0, "isotope": "67Zn", "quadrupole_coupling_size_MHz": 4.46, "highest_NQR_line_MHz": 1.34}, "B": {"Vzz_1e21_V_per_m2": -0.37, "asymmetry": 0.97, "isotope": "11B", "quadrupole_coupling_size_MHz": 0.364, "highest_NQR_line_MHz": 0.208}}}, "ground_state": {"method": "r²SCAN", "program": "dft", "energy_above_hull_meV_per_atom": 11, "magnetic_order": "antiferromagnetic", "kind_of_order_is_decided_in_this_method": false}, "notes_on_the_results": {"notes": ["By Löwdin's projections, B's p orbital along the axis of Vzz holds 0.89 electrons, and the two across it 0.90 each on average. These counts move charge from anions to cations, so they compare only between sites with like neighbours, and to about 0.03 electron. In our tests an imbalance of under 0.2 electron followed the gradient poorly.", "At Ti, Rh1, Rh2 and Zn, a coarser mesh of k-points may change the gradient by up to a quarter, or by 0.04 × 10²¹ V/m² where it is small.", "The gradients are those of the magnetic state, whose order, uneven filling of the orbitals or slight distortion can give a site a gradient or an asymmetry that the structure's symmetry forbids. Where it makes a site's atoms differ, the largest is given. Vzz runs from −2.79 to −2.71 at Rh2. An NQR line leaves out the hyperfine field of that order, which would split it.", "Where the asymmetry is near 1, Vzz's sign and axis say little.", "The remaining notes are on the crystal's structure and ground state.", "The magnetic order is undecided, since the lowest states are too close to rank with confidence. DFT often gives a metal weak moments that the real one lacks, so this one's may not be real."]}, "run_times": {"this_property": ["r²SCAN single point with electric field gradients, 2 runs (40 atoms, spin-polarised): 73 s (112 k-points) and 91 s (198 k-points) on 16 vCPUs.", "r²SCAN single point (40 atoms, 176 k-points, spin-polarised): 2.0 min on 16 vCPUs (AMD EPYC).", "Together these used 76 vCPU-minutes."]}}